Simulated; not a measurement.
{"formula": "Y2Ru3Ge", "space_group": "R-3m", "property": "Bader charges", "method": {"name": "r²SCAN, with Bader's analysis of the density", "program": "our DFT code", "known_error": "In our tests on over 100 crystals, our DFT code's and VASP's mean charges of an element differed by 0.01 e in the median, and by about 0.3 e at most, in perchlorates, where our DFT code's match a calculation with all the electrons."}, "notes": ["A Bader charge is not an oxidation state: in a salt it's usually smaller, and in an alloy it also counts how the atoms share the space.", "Our own script averages the atoms' charges, and gives any maximum of the density on a bond between two like atoms of a non-metal or metalloid to those atoms.", "Electrons between the atoms, as in an electride, count as an atom's unless the density has a maximum there.", "The remaining notes are on the crystal's structure and ground state.", "r²SCAN can give a metal moments that are too large, or that the real one lacks, and can choose the wrong order."], "caution": "The crystal's structure or ground state is in some doubt; see the notes after the results.", "structure": {"cell": {"a": 5.437, "c": 12.531}, "sites": [["Y", "6c", 0, 0, 0.3752], ["Ru", "9d", 0.5, 0, 0.5], ["Ge", "3a", 0, 0, 0]], "relaxed_in": "r²SCAN", "starting_structure": "a calculated one from the Alexandria database"}, "values": {"mean_charges_e": {"Y": 1.57, "Ru": -0.88, "Ge": -0.5}, "mean_basin_volumes_Å3": {"Y": 14.7, "Ru": 20.0, "Ge": 17.4}}, "ground_state": {"method": "r²SCAN", "program": "our DFT code", "energy_above_hull_meV_per_atom": 85, "magnetic_order": "ferromagnetic", "kind_of_order_is_decided_in_this_method": false}, "notes_on_the_results": {"notes": ["The remaining notes are on the crystal's structure and ground state.", "The magnetic order is undecided, since the lowest states are too close to rank with confidence.", "The ground state leaves out spin–orbit coupling, which is strong on Ru, and can change or remove the moments, and with them the order and any gap."]}, "run_times": {"this_property": ["Our DFT code, r²SCAN single point with Bader charges (6 atoms, 1,024 k-points, spin-polarised): 1.9 min on 4 vCPUs (Intel Xeon)."]}}